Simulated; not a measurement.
{"formula": "KBa2AcF8", "space_group": "I-4m2", "property": "spin–orbit splittings at the band edges", "method": {"name": "r²SCAN with spin–orbit coupling", "program": "dft", "known_error": "In our tests on 11 semiconductors with no atom heavier than tellurium, r²SCAN's split-off energies were typically 5% under the measured ones (in Carrier and Wei, arXiv:cond-mat/0403409), while its gaps are usually too narrow, and its spin splittings have had only one test against measurement (Sakano et al., arXiv:1205.3005)."}, "notes": ["The bands, and so the gap, were made self-consistent with spin–orbit coupling, with no atom moved.", "Coordinates of k are in the reciprocal axes of the conventional cell.", "The remaining notes are on the crystal's structure and ground state.", "The gap of a halide in r²SCAN is typically 25 to 35% too narrow, by our tests."], "structure": {"cell": {"a": 6.111, "c": 12.278}, "sites": [["K", "2a", 0, 0, 0], ["Ba", "2b", 0, 0, 0.5], ["Ba", "2c", 0, 0.5, 0.25], ["Ac", "2d", 0, 0.5, 0.75], ["F", "16j", 0.2348, 0.2555, 0.6324]], "relaxed_in": "r²SCAN", "starting_structure": "a calculated one from the Alexandria database"}, "values": {"r²SCAN_gap_without_the_coupling_eV": 7.38, "r²SCAN_gap_with_the_coupling_eV": 7.28, "valence_top_at": "near k = (0.5, 0.5, 0.21)", "conduction_bottom_at": "Γ", "valence_spin_splitting_meV": 8, "valence_spin_splitting_coefficient_α_eV_Å": 0.06, "conduction_spin_splitting_meV": 0, "conduction_spin_splitting_coefficient_α_eV_Å": "under 0.05"}, "ground_state": {"method": "r²SCAN", "program": "dft", "energy_above_hull_meV_per_atom": 9, "magnetic_order": "none"}, "notes_on_the_results": {"notes": ["Without the coupling, neither edge is a threefold level that lies clear of the other bands, so no split-off energy is given.", "Spins at the valence edge: the band's two branches lie 8.1 meV apart. The edge lies 0.107 Å⁻¹ from the zone-boundary point k = (0.5, 0.5, 0), where time reversal makes them meet, and 1.8 meV higher than the band there. Near that point they part by 2αk, with a linear coefficient α of 0.06 eV Å along [1 −1 0] and under 0.05 across it. The spins point towards the point or away from it, in a radial pattern. Their component along any one axis makes up at most 59% of their squared length, with each direction of k weighted by its splitting squared. The points that are equivalent to it, or nearly, have other axes, and over them all the share is 40%. Rashba's pattern makes up 0% of the spins' squared length, with the same weights.", "Spins at the conduction edge: the band's two branches lie within 1 meV of each other. Near Γ they have no splitting that is linear in k, or one with a coefficient under 0.05 eV Å."]}, "run_times": {"this_property": ["r²SCAN+SOC single point with band energies (12 atoms, 36 k-points, with a search for the band edges over many further k-points): 2.1 min on 16 vCPUs (Intel Xeon)."]}}